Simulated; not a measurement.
{"property": "XPS core-level shifts at a defect", "host": "monoclinic ZrO₂", "formula": "ZrO2", "space_group": "P2_1/c", "defect": "Ge on a site of Zr next to N on a site of O", "symbol": "Ge_Zr–N_O(-1)", "charge": -1, "series": ["Core-level shifts of Ge in monoclinic ZrO₂", "Core-level shifts of N in monoclinic ZrO₂", "Core-level shifts of the host's atoms around a guest on a site of Zr next to N on a site of O in monoclinic ZrO₂"], "method": "Every value is calculated by DFT, and not measured, in the plane-wave PAW program VASP 6.6.1. The cell has 144 sites, on a lattice from r²SCAN in our DFT code, with one mean-value k-point, a cutoff of 410 eV, a finer grid for the density than usual and the PAW files Ge_d_GW, N, O and Zr_sv. The start is the lowest state of this charge in an earlier search of many sites, shapes and spins, in r²SCAN and HSE06. Its relaxation is in the meta-GGA r²SCAN, as a closed shell. That state's bonds, charges and core levels are used to choose at most three atoms, within 5.5 Å of the defect. On that structure, r²SCAN, the screened hybrid HSE06 and the GGA PBEsol give each one's binding energy as the difference of two total energies (ΔSCF), without and with a whole core hole. Its electron leaves the cell, the valence electrons relax, and the atoms and the other core electrons are held. The hole has no spin, and there is no spin–orbit coupling. Such an energy holds a constant of the PAW file, so only its shift is given, from a reference in the same supercell. Our own code aligns each cell with the perfect one by its far atoms' core levels, and takes out the potential of a charged defect's images, as Kumagai and Oba's point charges (Phys. Rev. B 89, 195205) in the crystal's calculated static permittivity. Bader charges are from critic2, with the smooth valence density summed in the whole density's basins, so they can differ from all-electron ones. The warm-ups start from neutral atoms' density, which in a charged cell draws a harmless warning from VASP's mixer (BRMIX).", "definitions": "A positive shift is to a higher binding energy. It's that between two peaks of one sample, with one Fermi level, in the limit of few defects. A defect that moves the Fermi level also moves all the peaks together, which isn't counted. A charged defect's own potential is counted, with no screening by free carriers or by a nearby defect of the other sign. The initial-state part is from the Kohn–Sham core level in the ground state, and the screening part is the rest, which is negative where the electrons screen the hole better than at the reference. The final state is the one that an SCF with a closed shell reached, and there are no satellites, widths or intensities. Few atoms lie beside a dilute defect, so a shift doesn't show that its peak could be seen. A small v is a vacancy.", "lab_check": "This method missed its lab check, whose mark was a mean miss of 25%. On 36 shifts of a host's atom with one or two known bonds changed, r²SCAN's mean miss was 0.63 eV, or 56% of the measured shifts' mean size (59% in HSE06 and 52% in PBEsol). Of the 34 that were measured at 0.3 eV or more, it gave 33 the right sign and 1 almost no shift, but it gave the smaller shift of Si–H in silicon the wrong sign. All are lines of O, C, Si, Ge or As, so no metal's line was checked, and none was measured at a lone defect in a bulk crystal. They are of the same bond at a surface, at an interface or in a film, where its strain, screening and charge differ. Our shift was too large in 13 of the 14 where our defect was charged (mostly O–H), and too small in 15 of the 22 where it was neutral. On 6 shifts between two forms of a guest, mostly in heavily doped or implanted samples, r²SCAN's mean miss was 2.55 eV (89%), with every sign right. Most of that miss is from two shifts in SiO₂ between forms of opposite charge, which it made about 2.5 times too large.", "known_error": "In our tests in r²SCAN, a cell about twice as large moved 35 shifts at 16 charged defects by a mean 0.02 eV (1.5% of their mean size) and at most 0.08, and 12 shifts at 6 neutral ones by a mean 0.04 eV (6%) and at most 0.15, at a deep defect in silicon. A cutoff of 600 eV with harder PAW files for the light elements moved 20 shifts by a mean 0.01 eV (0.7%). Like atoms' core levels in the perfect cells differ by up to 0.04 eV, and mostly by under 0.01, so a shift of under 0.1 eV means little. Searching 61 defects again, with three times the random moves, found a lower state at 7 of their 183 stable charges (4%).", "lines": [{"line": "Ge 2p", "atom": "Ge1", "which": "the defect's own Ge", "neighbours_in_r²SCAN": "3 O at 1.81 to 1.91 Å and 1 N at 1.87 Å", "Bader_charge_in_r²SCAN_e": 2.29, "against": "the line of Ge_Zr(0) in the same crystal", "shift_eV": {"r²SCAN": -0.45, "HSE06": -0.46, "PBEsol": -0.4}, "agreement_between_methods": "The three methods agree on the sign. They span 0.06 eV, or 14% of their mean size.", "parts_in_r²SCAN_eV": {"initial_state": -0.3, "screening": -0.15}, "alignment_and_images_included_in_r²SCAN_eV": -0.14, "reference_sites_in_r²SCAN": [{"neighbours": "6 O at 1.86 to 2.18 Å", "Bader_charge_e": 2.47}]}, {"line": "N 1s", "atom": "N2", "which": "the defect's own N", "neighbours_in_r²SCAN": "1 Ge at 1.87 Å and 3 Zr at 2.23 to 2.42 Å", "Bader_charge_in_r²SCAN_e": -1.6, "against": "the line of N_O(-1) in the same crystal", "shift_eV": {"r²SCAN": 0.72, "HSE06": 0.75, "PBEsol": 0.68}, "agreement_between_methods": "The three methods agree on the sign. They span 0.07 eV, or 10% of their mean size.", "parts_in_r²SCAN_eV": {"initial_state": 0.79, "screening": -0.07}, "alignment_and_images_included_in_r²SCAN_eV": -0.1, "reference_sites_in_r²SCAN": [{"neighbours": "4 Zr at 2.11 to 2.19 Å and 4 O at 2.59 to 2.72 Å", "Bader_charge_e": -1.69}]}, {"line": "Zr 3d", "atom": "Zr7", "which": "the Zr whose bonds the defect changes most, or one of several such, which is on or near a site of its own, 2.3 Å from the nearest part of the defect", "neighbours_in_r²SCAN": "6 O at 2.06 to 2.28 Å and 1 N at 2.26 Å", "Bader_charge_in_r²SCAN_e": 2.63, "against": "the line of Zr in the perfect crystal", "shift_eV": {"r²SCAN": -0.61, "HSE06": -0.65, "PBEsol": -0.58}, "agreement_between_methods": "The three methods agree on the sign. They span 0.07 eV, or 11% of their mean size.", "parts_in_r²SCAN_eV": {"initial_state": -0.51, "screening": -0.1}, "alignment_and_images_included_in_r²SCAN_eV": -0.24, "reference_sites_in_r²SCAN": [{"neighbours": "7 O at 2.05 to 2.27 Å", "Bader_charge_e": 2.67}]}], "structure_in_r²SCAN": {"shape": "One Ge lies 0.37 Å from a 7-fold site of Zr, with 3 O at 1.81 to 1.91 Å and 1 N at 1.87 Å. One N lies 0.30 Å from a 4-fold site of O, with 1 Ge at 1.87 Å, 3 Zr at 2.23 to 2.42 Å and 5 O at 2.67 to 2.87 Å. Those two atoms are 1.87 Å apart. The site of O that holds N is of kind 1 of 2, which has 4 Zr at 2.15 to 2.27 Å in the perfect crystal.", "largest_force_eV_per_Å": 0.02, "triplet_above_the_closed_shell_at_this_structure_and_k_point_eV": 3.48, "nearest_and_most_shifted_atoms": {"columns": "atom, x, y and z (Å from the defect's middle), Bader charge (e), and initial-state shift (eV; Ge 2p, N 1s, O 1s and Zr 3d) from its own site in the perfect crystal, or for one of the defect's own atoms from its reference", "rows": ["Ge1 -0.460 -0.542 -0.606 +2.29 -0.30", "N2 0.460 0.543 0.606 -1.60 +0.79", "O3 -1.948 0.425 -0.941 -1.32 +0.24", "O4 -1.240 -2.053 0.098 -1.32 +0.24", "O5 -0.799 -1.233 -2.357 -1.29 +0.27", "Zr6 2.045 1.830 -0.284 +2.63 -0.45", "Zr7 1.650 -0.317 2.325 +2.63 -0.51", "Zr8 -0.553 2.300 1.934 +2.64 -0.15", "O9 1.031 0.935 -1.984 -1.32 -0.47", "O10 1.554 -1.854 -1.682 -1.33 -0.64", "O11 2.814 1.245 1.651 -1.31 -0.16", "O12 1.180 -1.986 1.173 -1.31 -0.79", "O13 0.107 0.864 3.365 -1.37 -0.19", "O14 0.995 3.443 0.970 -1.37 -0.14", "O15 -2.319 1.266 1.676 -1.30 -0.14", "O16 -1.357 3.035 0.058 -1.31 -0.16", "Zr17 -0.510 -2.844 1.997 +2.66 -0.32", "Zr18 2.084 -3.267 -0.244 +2.67 -0.41", "Zr19 0.316 2.368 -3.305 +2.66 -0.32"]}, "references": {"Ge_Zr(0)": "One Ge lies on a 7-fold site of Zr, with 6 O at 1.86 to 2.18 Å.", "N_O(-1)": "One N lies on a 4-fold site of O, with 4 Zr at 2.11 to 2.19 Å and 4 O at 2.59 to 2.72 Å. The site of O that holds N is of kind 1 of 2, which has 4 Zr at 2.15 to 2.27 Å in the perfect crystal."}, "primitive_cell_Å": ["5.1534 0.0000 -0.0098", "0.0000 5.2249 0.0000", "-0.8617 0.0000 5.2606"], "supercell_matrix": [[-1, -2, -1], [1, -2, 1], [-2, 1, 1]], "nearest_image_Å": 12.5}, "run_times": ["r²SCAN relaxation in VASP, with core levels and a triplet's single point, 3 runs (144 atoms): 810 to 2,042 s each on 16 vCPUs (AMD EPYC).", "r²SCAN relaxation of the perfect cell in VASP, with core levels (144 atoms): 244 s on 16 vCPUs (Intel Xeon).", "r²SCAN single point in VASP, and its Bader charges in critic2, 4 runs (144 atoms): 326 to 491 s each on 16 vCPUs (AMD EPYC, Intel Xeon).", "r²SCAN single points without a core hole and with each, in VASP, from a semilocal warm-up, 5 runs (144 atoms): 432 to 1,108 s each on 16 vCPUs (AMD EPYC, Intel Xeon).", "HSE06 single point without a core hole, in VASP, from a semilocal warm-up, 4 runs (144 atoms): 681 to 1,585 s each on 16 vCPUs (AMD EPYC, Intel Xeon).", "HSE06 single point with a core hole, in VASP, from a semilocal warm-up, 8 runs (144 atoms): 877 to 1,325 s each on 16 vCPUs (AMD EPYC).", "PBEsol single points without a core hole and with each, in VASP, from a semilocal warm-up, 5 runs (144 atoms): 259 to 723 s each on 16 vCPUs (AMD EPYC, Intel Xeon).", "PBEsol single point without a core hole, in VASP, from a semilocal warm-up (144 atoms): 203 s on 16 vCPUs (AMD EPYC)."]}